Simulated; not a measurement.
{"formula": "BaAl2Si2O8", "space_group": "C2/c", "property": "band gap under pressure", "method": {"name": "r²SCAN, from cells of slightly less and more volume with the shape and atoms relaxed, at 0 K", "program": "dft", "known_error": "In our tests of r²SCAN on nine mostly stiff crystals without moments, the gap's dE/d ln V was on average 1.0 eV from the measured one and its dE/dP 7 meV per GPa, though a soft crystal's error per GPa can be many times that."}, "notes": ["The remaining notes are on the crystal's structure and ground state.", "The gap in r²SCAN is typically 20 to 30% too narrow, by our tests."], "structure": {"cell": {"a": 13.31, "b": 13.079, "c": 8.657, "beta": 100.89}, "sites": [["Ba", "8f", 0.1856, 0.25, 0.2173], ["Al", "8f", 0.0768, 0.1273, 0.534], ["Al", "8f", 0.1332, 0.4331, 0.8907], ["Si", "8f", 0.0763, 0.3648, 0.5251], ["Si", "8f", 0.1416, 0.0688, 0.9019], ["O", "8f", 0.0467, 0.3712, 0.9891], ["O", "8f", 0.0557, 0.1192, 0.9897], ["O", "8f", 0.1069, 0.25, 0.4762], ["O", "8f", 0.1175, 0.4356, 0.3967], ["O", "8f", 0.1309, 0.054, 0.402], ["O", "8f", 0.1353, 0.3863, 0.7033], ["O", "8f", 0.1395, 0.1137, 0.7275], ["O", "8f", 0.2496, 0.1123, 0.0028]], "relaxed_in": "r²SCAN", "starting_structure": "a calculated one from the Materials Project"}, "values": {"gap_slope_with_pressure_meV_per_GPa": 53.2, "gap_slope_with_log_volume_eV": -4.78, "least_direct_gap_slope_with_log_volume_eV": -4.73, "hydrostatic_bulk_modulus_GPa": 90.0}, "ground_state": {"method": "r²SCAN", "program": "dft", "energy_above_hull_meV_per_atom": 0, "band_gap_eV": 5.53, "magnetic_order": "none"}, "notes_on_the_results": {"notes": ["With 2% less and more volume (steps of 0.02 in ln V), and the shape and atoms relaxed, the pressure changes by +1.86 and −1.74 GPa, which is a bulk modulus of 90.0 GPa. Each 1% of volume changes a by 0.33%, b by 0.27% and c by 0.41%, and the angles too.", "The r²SCAN gap changes by +93 meV when squeezed and by −98 meV when stretched, so dE/d ln V is −4.78 eV and dE/dP is 53.2 meV per GPa.", "The least direct gap changes by +91 meV when squeezed and by −98 meV when stretched, so its dE/d ln V is −4.73 eV and its dE/dP is 52.6 meV per GPa."]}, "run_times": {"this_property": ["r²SCAN relaxation in a fixed cell, 7 runs (52 atoms, 60 k-points): from 46 s (3 steps) to 76 s (5 steps) on 16 vCPUs (AMD EPYC), summing to 6.8 min.", "r²SCAN single point with band energies, 3 runs (52 atoms, 18 k-points): from 23 s (bands at 42 k-points) to 34 s (bands at 38 k-points) on 16 vCPUs (AMD EPYC), summing to 87 s.", "Together these used 2.2 vCPU-hours."]}}